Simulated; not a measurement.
{"formula": "OsAl2", "space_group": "I4/mmm", "property": "relaxed structure and formation energy", "method": {"name": "r²SCAN", "program": "our DFT code", "known_error": "On alloys and other crystals with few anions or none in our tests, it missed measured formation enthalpies by 0.05 eV per atom and volumes by 1.5% on average."}, "notes": ["A learned potential took the relaxation's first steps, and DFT finished it. No distortion of lower symmetry was looked for, except any that an order of spins or orbitals brings, so the crystal may be unstable against one.", "The values with spin–orbit coupling rest on a further run, with no atom moved. All the others leave it out. In our tests on six compounds, our DFT code and VASP differed by 0.01 eV per atom on average in the coupling's effect on the formation energy.", "The hull is built from a list of measured and predicted phases of these elements, in the same method. Most of those were relaxed by a learned potential and then loosely by DFT, which in a few left the potential's cell as it was.", "In our tests the cohesive energies of 22 transition metals missed by 0.4 eV per atom on average, and a compound carries its elements' errors in proportion.", "The formation energy is relative to hcp Os and fcc Al.", "In an intermetallic compound, boride, carbide or silicide of a transition metal, the gap in r²SCAN can be too wide as well as too narrow."], "caution": "Some of these results are doubtful; see the notes after them.", "structure": {"cell": {"a": 3.157, "c": 8.309}, "sites": [["Os", "2a", 0, 0, 0], ["Al", "4e", 0, 0, 0.3387]], "relaxed_in": "r²SCAN", "before_relaxation": {"source": "a calculated one from the Materials Project", "space_group": "I4/mmm", "cell": {"a": 3.155, "c": 8.303}, "sites": [["Os", "2a", 0, 0, 0], ["Al", "4e", 0, 0, 0.3387]]}}, "values": {"formation_energy_eV_per_atom": -0.632, "energy_above_hull_meV_per_atom": 0, "cohesive_energy_eV_per_atom": 5.73, "band_gap_eV": 0.46, "gap_is_direct": false, "least_direct_gap_eV": 1.46, "density_g_per_cm3": 9.79, "volume_Å3_per_atom": 13.8, "magnetic_order": "none", "formation_energy_with_spin_orbit_eV_per_atom": -0.611, "band_gap_with_spin_orbit_eV": 0.52, "least_direct_gap_with_spin_orbit_eV": 1.46, "dimensions_of_bonding": 3, "is_polar": false, "nearest_neighbours_Å": {"Os–Al": 2.6}, "neighbours": {"Os": "10 Al (8 at 2.60 and 2 at 2.81 Å) and 4 Os at 3.16 Å", "Al": "5 Os (4 at 2.60 and 1 at 2.81 Å) and 5 Al at 2.68 Å"}, "lowest_mixture_of_other_formulas": [{"formula": "Os3Al8", "space_group": "C2/c", "share_of_atoms": 0.524, "formation_energy_eV_per_atom": -0.534, "structure_is_by_analogy": true}, {"formula": "Os2Al3", "space_group": "I4/mmm", "share_of_atoms": 0.476, "formation_energy_eV_per_atom": -0.557, "structure_is_from": "the Materials Project"}], "energy_above_that_mixture_meV_per_atom": -87}, "notes_on_the_results": {"notes": ["With a gap as narrow as this crystal's, r²SCAN can put the wrong valley lowest, as it does in Ge.", "An estimate puts this formula's other structure higher. It rests on a stored DFT result in VASP's r²SCAN+rVV10, shifted by a fit to the scale of our DFT code's r²SCAN. Only the shift depends on a structure that a learned potential relaxed. The nearest is in space group Fddd, and is estimated to lie about 25 meV per atom higher.", "The relaxed crystal is itself among the listed phases, one from the Materials Project, and the Materials Project or the COD lists a sample in its space group.", "No moments survive from a start with parallel spins.", "The band gap is indirect, from a point near k = (0.22, 0.22, 0) to a point near k = (0.31, 0.31, 1). The least direct gap lies at a point near k = (0.5, 0.37, 0.5). Here k is in the reciprocal axes of the conventional cell."]}, "run_times": {"relaxation_and_ground_state": ["Our DFT code, r²SCAN single point, 4 runs (3 atoms): from 2 s (864 k-points) to 5 s (200 k-points, spin-polarised) on 4 vCPUs, summing to 13 s.", "Our DFT code, r²SCAN relaxation (3 atoms, 512 k-points, 7 steps): 11 s on 4 vCPUs (AMD EPYC).", "Our DFT code, r²SCAN single point with band energies, 3 runs (3 atoms, 512 k-points): from 2 s (bands at 51 k-points) to 3 s (bands at 47 k-points) on 4 vCPUs, summing to 8 s.", "Our DFT code, r²SCAN+SOC single point with band energies (3 atoms, 256 k-points, bands at 13 k-points): 5 s on 4 vCPUs (Intel Xeon).", "Together these used 2.5 vCPU-minutes."]}}